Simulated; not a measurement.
{"formula": "BaBi3Fe3TiO12", "space_group": "R3", "property": "infrared spectrum", "method": {"name": "r²SCAN+U (U = 2.5 eV on Fe and 1.4 eV on Ti), from the harmonic vibrations at Γ and the Born charges, with those charges from Berry phases, and with the electronic permittivity in HSE06", "program": "dft", "known_error": "In our tests of r²SCAN on 200 measured infrared and Raman lines of 41 crystals, half of the frequencies were within 1.6% and nine in ten within 7%, soft ones worst, but no intensity was compared with a measurement; none of those tests was on a magnet."}, "notes": ["In our tests HSE06's electronic permittivity was 5% below the measured one in MnO, and 7 to 25% below PBEsol+U's in four oxides.", "By symmetry, the optical modes are 19A + 19E, seen in both Raman and infrared spectra.", "Only a few kinds of bond are examined in naming a mode's motion, so it may also stretch others.", "The lines are at their harmonic, transverse frequencies. Stability away from Γ wasn't calculated. Intensities are areas, averaged over directions and for a mole of the formula as it's written. A relative one has the largest as 100. Brackets give the direction of the field that is absorbed. Only the main shares of the kinetic energy are given.", "r²SCAN can greatly overstate the polar distortion of a salt of Pb or Bi, and the frequencies and the static permittivity may then be well off.", "The values leave out spin–orbit coupling.", "The remaining notes are on the crystal's structure and ground state.", "In our tests on oxides, the gap in r²SCAN with a U missed measured ones by 0.5 eV on average, and was about as often too wide as too narrow.", "r²SCAN+U can choose the wrong magnetic order, or give one to a crystal that really has none."], "values": {"infrared_active_lines": 38, "strongest_line_cm-1": 247, "its_intensity_km_per_mol": 4041, "total_intensity_km_per_mol": 25013, "highest_polar_longitudinal_frequency_cm-1": 772, "lines": [{"frequency_cm-1": 48, "symmetry": "E (⊥ c)", "relative_intensity": 1, "raman_active": true, "kinetic_energy": "Bi 82%"}, {"frequency_cm-1": 58, "symmetry": "E (⊥ c)", "relative_intensity": 2, "raman_active": true, "kinetic_energy": "Bi 85%"}, {"frequency_cm-1": 96, "symmetry": "E (⊥ c)", "relative_intensity": 39, "raman_active": true, "kinetic_energy": "Bi 46%, O 26%, Ba 18%"}, {"frequency_cm-1": 99, "symmetry": "A (∥ c)", "relative_intensity": 0, "raman_active": true, "kinetic_energy": "Bi 67%, Ba 21%"}, {"frequency_cm-1": 102, "symmetry": "A (∥ c)", "relative_intensity": 0, "raman_active": true, "kinetic_energy": "Bi 88%"}, {"frequency_cm-1": 118, "symmetry": "A (∥ c)", "relative_intensity": 0, "raman_active": true, "kinetic_energy": "Ba 47%, Bi 44%"}, {"frequency_cm-1": 139, "symmetry": "E (⊥ c)", "relative_intensity": 43, "raman_active": true, "kinetic_energy": "Ba 52%, O 27%"}, {"frequency_cm-1": 147, "symmetry": "A (∥ c)", "relative_intensity": 17, "raman_active": true, "kinetic_energy": "O 57%, Fe 19%, Ba 16%"}, {"frequency_cm-1": 175, "symmetry": "E (⊥ c)", "relative_intensity": 8, "raman_active": true, "kinetic_energy": "O 61%, Fe 20%"}, {"frequency_cm-1": 196, "symmetry": "A (∥ c)", "relative_intensity": 1, "raman_active": true, "kinetic_energy": "O 49%, Fe 38%"}, {"frequency_cm-1": 211, "symmetry": "E (⊥ c)", "relative_intensity": 10, "raman_active": true, "kinetic_energy": "O 56%, Fe 36%"}, {"frequency_cm-1": 221, "symmetry": "A (∥ c)", "relative_intensity": 0, "raman_active": true, "kinetic_energy": "Fe 49%, O 41%"}, {"frequency_cm-1": 224, "symmetry": "A (∥ c)", "relative_intensity": 4, "raman_active": true, "kinetic_energy": "O 77%, Fe 18%"}, {"frequency_cm-1": 240, "symmetry": "E (⊥ c)", "relative_intensity": 18, "raman_active": true, "kinetic_energy": "O 66%, Fe 18%"}, {"frequency_cm-1": 247, "symmetry": "E (⊥ c)", "relative_intensity": 100, "raman_active": true, "kinetic_energy": "Fe 49%, O 45%"}, {"frequency_cm-1": 250, "symmetry": "A (∥ c)", "relative_intensity": 4, "raman_active": true, "kinetic_energy": "O 88%"}, {"frequency_cm-1": 259, "symmetry": "A (∥ c)", "relative_intensity": 0, "raman_active": true, "kinetic_energy": "Fe 51%, O 36%"}, {"frequency_cm-1": 265, "symmetry": "E (⊥ c)", "relative_intensity": 46, "raman_active": true, "kinetic_energy": "Fe 55%, O 41%"}, {"frequency_cm-1": 273, "symmetry": "E (⊥ c)", "relative_intensity": 5, "raman_active": true, "kinetic_energy": "O 51%, Fe 40%"}, {"frequency_cm-1": 280, "symmetry": "A (∥ c)", "relative_intensity": 2, "raman_active": true, "kinetic_energy": "O 84%"}, {"frequency_cm-1": 304, "symmetry": "A (∥ c)", "relative_intensity": 60, "raman_active": true, "kinetic_energy": "O 54%, Fe 38%"}, {"frequency_cm-1": 316, "symmetry": "E (⊥ c)", "relative_intensity": 47, "raman_active": true, "kinetic_energy": "O 69%, Ti 25%"}, {"frequency_cm-1": 329, "symmetry": "A (∥ c)", "relative_intensity": 58, "raman_active": true, "kinetic_energy": "Ti 46%, O 32%, Fe 21%"}, {"frequency_cm-1": 337, "symmetry": "E (⊥ c)", "relative_intensity": 9, "raman_active": true, "kinetic_energy": "O 96%"}, {"frequency_cm-1": 366, "symmetry": "E (⊥ c)", "relative_intensity": 6, "raman_active": true, "kinetic_energy": "O 91%"}, {"frequency_cm-1": 377, "symmetry": "E (⊥ c)", "relative_intensity": 14, "raman_active": true, "kinetic_energy": "O 96%"}, {"frequency_cm-1": 406, "symmetry": "E (⊥ c)", "relative_intensity": 1, "raman_active": true, "kinetic_energy": "O 94%"}, {"frequency_cm-1": 436, "symmetry": "A (∥ c)", "relative_intensity": 7, "raman_active": true, "kinetic_energy": "O 87%"}, {"frequency_cm-1": 437, "symmetry": "E (⊥ c)", "relative_intensity": 2, "raman_active": true, "kinetic_energy": "O 88%", "motion": "stretches Fe–O"}, {"frequency_cm-1": 452, "symmetry": "E (⊥ c)", "relative_intensity": 2, "raman_active": true, "kinetic_energy": "O 94%", "motion": "stretches Fe–O"}, {"frequency_cm-1": 488, "symmetry": "A (∥ c)", "relative_intensity": 0, "raman_active": true, "kinetic_energy": "O 92%"}, {"frequency_cm-1": 502, "symmetry": "E (⊥ c)", "relative_intensity": 37, "raman_active": true, "kinetic_energy": "O 96%", "motion": "stretches Fe–O"}, {"frequency_cm-1": 518, "symmetry": "A (∥ c)", "relative_intensity": 2, "raman_active": true, "kinetic_energy": "O 90%"}, {"frequency_cm-1": 550, "symmetry": "A (∥ c)", "relative_intensity": 7, "raman_active": true, "kinetic_energy": "O 97%", "motion": "stretches Fe–O"}, {"frequency_cm-1": 555, "symmetry": "E (⊥ c)", "relative_intensity": 55, "raman_active": true, "kinetic_energy": "O 77%, Ti 22%", "motion": "stretches Ti–O"}, {"frequency_cm-1": 629, "symmetry": "A (∥ c)", "relative_intensity": 0, "raman_active": true, "kinetic_energy": "O 97%", "motion": "stretches Fe–O"}, {"frequency_cm-1": 662, "symmetry": "A (∥ c)", "relative_intensity": 2, "raman_active": true, "kinetic_energy": "O 96%", "motion": "stretches Fe–O"}, {"frequency_cm-1": 757, "symmetry": "A (∥ c)", "relative_intensity": 7, "raman_active": true, "kinetic_energy": "O 94%", "motion": "stretches Ti–O and Fe–O"}]}, "structure": {"cell": {"a": 5.623, "c": 27.9}, "sites": [["Ba", "3a", 0, 0, 0.0004], ["Bi", "3a", 0, 0, 0.2341], ["Bi", "3a", 0, 0, 0.4846], ["Bi", "3a", 0, 0, 0.7337], ["Fe", "3a", 0, 0, 0.1264], ["Fe", "3a", 0, 0, 0.3748], ["Fe", "3a", 0, 0, 0.877], ["Ti", "3a", 0, 0, 0.6197], ["O", "9b", 0.0037, 0.4444, 0.2555], ["O", "9b", 0.1135, 0.7621, 0.8428], ["O", "9b", 0.1238, 0.3475, 0.0918], ["O", "9b", 0.1543, 0.7997, 0.3422]], "relaxed_in": "r²SCAN+U (U = 2.5 eV on Fe and 1.4 eV on Ti)", "starting_structure": "a calculated one from the Materials Project"}, "ground_state": {"method": "r²SCAN+U", "program": "dft", "energy_above_hull_meV_per_atom": 20, "magnetic_order": "antiferromagnetic"}, "notes_on_the_results": {"notes": ["The Born charges, as means over directions and each element's atoms, are 2.92 for Ba, 4.50 for Bi, 4.08 for Fe, 5.47 for Ti and −2.84 for O. A line's dipole needn't follow from the mean Born charges, since their principal values run from 3.36 to 4.92 for Fe and from −4.73 to −1.77 for O."]}, "run_times": {"this_property": ["r²SCAN+U finite-difference Γ-point phonons with their ground state (40 atoms, 49 k-points, spin-polarised): 25 min on 16 vCPUs (AMD EPYC).", "r²SCAN+U single point with Berry-phase polarisation, 41 runs (40 atoms, 5×5×5 k-mesh, spin-polarised): 34 s to 4.5 min each on 16 vCPUs, summing to 1.7 h.", "HSE06 single point (40 atoms, 16 k-points, spin-polarised): 82 s on 16 vCPUs (AMD EPYC).", "HSE06 DFPT permittivity and Born charges with their ground state (40 atoms, 16 k-points, further k-points of its own for the field's response, spin-polarised): 18 min on 32 vCPUs (AMD EPYC).", "Together these used 44 vCPU-hours."]}}